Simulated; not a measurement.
{"formula": "Cs2Ce2CdS6", "space_group": "C2/m", "property": "spin–orbit splittings at the band edges", "method": {"name": "r²SCAN with spin–orbit coupling", "program": "dft", "known_error": "In our tests on 11 semiconductors with no atom heavier than tellurium, r²SCAN's split-off energies were typically 5% under the measured ones (in Carrier and Wei, arXiv:cond-mat/0403409), while its gaps are usually too narrow, and its spin splittings have had only one test against measurement (Sakano et al., arXiv:1205.3005)."}, "notes": ["The bands, and so the gap, were made self-consistent with spin–orbit coupling, with no atom moved.", "The crystal has an inversion, which with time reversal keeps every level twofold, so no band's spins are split.", "Coordinates of k are in the reciprocal axes of the conventional cell.", "The remaining notes are on the crystal's structure and ground state.", "r²SCAN leaves the 4f electron of trivalent Ce at the Fermi level, which can make an insulator a metal. A partly filled 4f shell has several states in r²SCAN, and a calculation can end in one that is up to 0.1 eV per atom above the lowest.", "The gap in r²SCAN+rVV10 is typically 20 to 30% too narrow, by our tests."], "caution": "The crystal's structure or ground state is in some doubt; see the notes after the results.", "structure": {"cell": {"a": 6.942, "b": 12.097, "c": 8.468, "beta": 105.16}, "sites": [["Cs", "4g", 0, 0.1621, 0], ["Ce", "4h", 0, 0.3339, 0.5], ["Cd", "2c", 0, 0, 0.5], ["S", "4i", 0.2774, 0, 0.3219], ["S", "8j", 0.2279, 0.1713, 0.6805]], "relaxed_in": "r²SCAN+rVV10", "starting_structure": "a calculated one from the Alexandria database"}, "values": {"r²SCAN_gap_without_the_coupling_eV": 1.39, "r²SCAN_gap_with_the_coupling_eV": 1.31, "valence_top_at": "zone-boundary point k = (0.5, 0.5, −0.5)", "conduction_bottom_at": "near k = (0, 0.33, 0.5)", "valence_spin_splitting_meV": 0, "valence_spin_splitting_coefficient_α_eV_Å": 0, "conduction_spin_splitting_meV": 0, "conduction_spin_splitting_coefficient_α_eV_Å": 0}, "ground_state": {"method": "r²SCAN+rVV10", "program": "dft", "energy_above_hull_meV_per_atom": 60, "magnetic_order": "none"}, "notes_on_the_results": {"notes": ["Without the coupling, neither edge is a threefold level that lies clear of the other bands, so no split-off energy is given.", "The remaining notes are on the crystal's structure and ground state.", "Its Ce comes out tetravalent, with no moment, which is doubtful in a compound without N, O, F or Cl: in our tests Ce was trivalent in all 30 such compounds that had a gap and a measured structure, though most of their formulas ask for that. So the real crystal, if it exists, may have moments on Ce, and then a narrower gap or none, whatever the method's usual error."]}, "run_times": {"this_property": ["r²SCAN single point, 2 runs (11 atoms): 7 s (30 k-points) and 14 s (108 k-points) on 4 vCPUs (AMD EPYC).", "r²SCAN single point with band energies, 2 runs (11 atoms, 30 k-points): 10 s (bands at 77 k-points) and 11 s (bands at 65 k-points) on 16 vCPUs (Intel Xeon).", "r²SCAN single point with band energies (11 atoms, 30 k-points, bands at 17 k-points): 19 s on 4 vCPUs (Intel Xeon).", "r²SCAN+SOC single point with band energies (11 atoms, 30 k-points, with a search for the band edges over many further k-points): 9 s on 16 vCPUs (AMD EPYC).", "Together these used 11 vCPU-minutes."]}}